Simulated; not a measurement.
{"formula": "C8H6ClF3N2O4", "space_group": "P-1", "property": "electric field gradients and quadrupole couplings", "method": {"name": "r²SCAN+rVV10", "program": "dft", "known_error": "In our tests on 74 crystals, 83 quadrupole couplings of various elements lay typically 10% from the measured ones, and within 25% four times in five, though small ones can be far off."}, "notes": ["The gradients are for atoms at rest. Vzz is the tensor's principal value of largest size. A coupling is the size of eQVzz/h, for the isotope's tabulated quadrupole moment Q (Stone, IAEA, INDC(NDS)-0833, 2021). A site's number counts its element's sites in the structure's order.", "Our tests had no ²H, and no ¹⁴N in a molecule. Where water or a CH₃, NH₃ or NH₄ group turns, a measured coupling is an average, and can be far smaller.", "The remaining notes are on the crystal's structure and ground state.", "In a crystal of molecules, the gap in r²SCAN+rVV10 was typically 35 to 45% narrower than by G₀W₀ in our tests."], "values": {"sites": {"C1": {"Vzz_1e21_V_per_m2": -3.01, "asymmetry": 0.01}, "C2": {"Vzz_1e21_V_per_m2": -0.81, "asymmetry": 0.17}, "C3": {"Vzz_1e21_V_per_m2": 2.39, "asymmetry": 0.49}, "C4": {"Vzz_1e21_V_per_m2": -2.73, "asymmetry": 0.38}, "C5": {"Vzz_1e21_V_per_m2": 3.12, "asymmetry": 0.09}, "C6": {"Vzz_1e21_V_per_m2": -2.83, "asymmetry": 0.41}, "C7": {"Vzz_1e21_V_per_m2": 3.23, "asymmetry": 0.14}, "C8": {"Vzz_1e21_V_per_m2": 2.38, "asymmetry": 0.54}, "H1": {"Vzz_1e21_V_per_m2": 2.81, "asymmetry": 0.16, "isotope": "2H", "quadrupole_coupling_size_MHz": 0.194, "highest_NQR_line_MHz": 0.153}, "H2": {"Vzz_1e21_V_per_m2": 2.88, "asymmetry": 0.08, "isotope": "2H", "quadrupole_coupling_size_MHz": 0.199, "highest_NQR_line_MHz": 0.153}, "H3": {"Vzz_1e21_V_per_m2": 2.9, "asymmetry": 0.06, "isotope": "2H", "quadrupole_coupling_size_MHz": 0.2, "highest_NQR_line_MHz": 0.153}, "H4": {"Vzz_1e21_V_per_m2": 2.72, "asymmetry": 0.17, "isotope": "2H", "quadrupole_coupling_size_MHz": 0.188, "highest_NQR_line_MHz": 0.149}, "H5": {"Vzz_1e21_V_per_m2": 2.87, "asymmetry": 0.06, "isotope": "2H", "quadrupole_coupling_size_MHz": 0.198, "highest_NQR_line_MHz": 0.152}, "H6": {"Vzz_1e21_V_per_m2": 2.89, "asymmetry": 0.06, "isotope": "2H", "quadrupole_coupling_size_MHz": 0.2, "highest_NQR_line_MHz": 0.153}, "O1": {"Vzz_1e21_V_per_m2": 19.7, "asymmetry": 0.04, "isotope": "17O", "quadrupole_coupling_size_MHz": 12.2, "highest_NQR_line_MHz": 3.66}, "O2": {"Vzz_1e21_V_per_m2": 19.4, "asymmetry": 0.02, "isotope": "17O", "quadrupole_coupling_size_MHz": 12.0, "highest_NQR_line_MHz": 3.6}, "O3": {"Vzz_1e21_V_per_m2": 19.9, "asymmetry": 0.05, "isotope": "17O", "quadrupole_coupling_size_MHz": 12.3, "highest_NQR_line_MHz": 3.69}, "O4": {"Vzz_1e21_V_per_m2": 19.3, "asymmetry": 0.04, "isotope": "17O", "quadrupole_coupling_size_MHz": 11.9, "highest_NQR_line_MHz": 3.57}, "N1": {"Vzz_1e21_V_per_m2": -4.04, "asymmetry": 0.78, "isotope": "14N", "quadrupole_coupling_size_MHz": 2.0, "highest_NQR_line_MHz": 1.89}, "N2": {"Vzz_1e21_V_per_m2": -4.51, "asymmetry": 0.68, "isotope": "14N", "quadrupole_coupling_size_MHz": 2.23, "highest_NQR_line_MHz": 2.05}, "Cl": {"Vzz_1e21_V_per_m2": -0.97, "asymmetry": 0.66, "Vzz_axis": "at 28° to its shortest bond (to O)", "isotope": "35Cl", "quadrupole_coupling_size_MHz": 1.92, "highest_NQR_line_MHz": 1.03}, "F1": {"Vzz_1e21_V_per_m2": 27.8, "asymmetry": 0.04}, "F2": {"Vzz_1e21_V_per_m2": 28.0, "asymmetry": 0.01}, "F3": {"Vzz_1e21_V_per_m2": 27.7, "asymmetry": 0.04}}}, "structure": {"cell": {"a": 7.201, "b": 8.843, "c": 9.148, "alpha": 62.73, "beta": 81.31, "gamma": 77.79}, "sites": [["C", "2i", 0.2194, 0.3004, 0.4492], ["C", "2i", 0.2373, 0.2097, 0.3424], ["C", "2i", 0.2325, 0.1742, 0.9706], ["C", "2i", 0.2427, 0.1617, 0.1264], ["C", "2i", 0.2505, 0.0199, 0.9617], ["C", "2i", 0.2676, 0.002, 0.2665], ["C", "2i", 0.2791, 0.8599, 0.1013], ["C", "2i", 0.2882, 0.847, 0.2566], ["H", "2i", 0.2058, 0.4169, 0.106], ["H", "2i", 0.2109, 0.2975, 0.8631], ["H", "2i", 0.2426, 0.0207, 0.8443], ["H", "2i", 0.2817, 0.952, 0.5201], ["H", "2i", 0.2937, 0.7436, 0.0862], ["H", "2i", 0.3075, 0.7243, 0.3645], ["O", "2i", 0.1656, 0.623, 0.9363], ["O", "2i", 0.1874, 0.6522, 0.6637], ["O", "2i", 0.3445, 0.823, 0.7255], ["O", "2i", 0.4565, 0.5226, 0.8253], ["N", "2i", 0.226, 0.2864, 0.1805], ["N", "2i", 0.262, 0.0391, 0.3989], ["Cl", "2i", 0.2897, 0.6527, 0.7877], ["F", "2i", 0.0919, 0.2388, 0.5759], ["F", "2i", 0.1649, 0.469, 0.3628], ["F", "2i", 0.3849, 0.2747, 0.5147]], "relaxed_in": "r²SCAN+rVV10", "starting_structure": "a measured one from the Crystallography Open Database"}, "ground_state": {"method": "r²SCAN+rVV10", "program": "dft", "energy_above_hull_meV_per_atom": 521, "magnetic_order": "none"}, "notes_on_the_results": {"notes": ["By Löwdin's projections, Cl's p orbital along the axis of Vzz holds 1.00 electrons, and the two across it 1.01 each on average. These counts move charge from anions to cations, so they compare only between sites with like neighbours, and to about 0.03 electron. In our tests an imbalance of under 0.2 electron followed the gradient poorly.", "The remaining notes are on the crystal's structure and ground state.", "Its volume ends 9% smaller than in the measured structure from which it began. The calculation leaves out thermal and zero-point expansion."]}, "run_times": {"this_property": ["r²SCAN+rVV10 single point with electric field gradients (48 atoms, 80 k-points): 25 s on 16 vCPUs (Intel Xeon).", "r²SCAN+rVV10 single point (48 atoms, 80 k-points): 48 s on 16 vCPUs (Intel Xeon).", "Together these used 19 vCPU-minutes."]}}